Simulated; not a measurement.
{"formula": "HfFeRhGa", "space_group": "F-43m", "property": "altermagnetism and spin splitting", "method": {"name": "r²SCAN", "program": "dft", "known_error": "Its classing of a given order agreed with a second analysis for all 137 antiferromagnets in our tests, so it is as sure as the calculated order and structure."}, "notes": ["In the calculated order, spins are opposed in half of the Fe–Fe pairs at 4.34 Å and in all at 6.14 Å. The real crystal's pattern can be another.", "The values leave out spin–orbit coupling.", "The remaining notes are on the crystal's structure and ground state.", "r²SCAN puts the magnetic metals Cr, Fe and Co too low in energy beside many of their compounds, so one that has been made can seem unstable, most of all where that element is among its competing phases.", "r²SCAN can give a metal moments that are too large, or that the real one lacks, and can choose the wrong order."], "values": {"is_altermagnet": false, "largest_spin_moment_within_a_sphere_μB": 1.08}, "structure": {"cell": {"a": 6.139}, "sites": [["Hf", "4a", 0, 0, 0], ["Fe", "4c", 0.25, 0.25, 0.25], ["Rh", "4d", 0.75, 0.75, 0.75], ["Ga", "4b", 0.5, 0.5, 0.5]], "relaxed_in": "r²SCAN", "starting_structure": "a calculated one from the Open Quantum Materials Database"}, "ground_state": {"method": "r²SCAN", "program": "dft", "energy_above_hull_meV_per_atom": 107, "magnetic_order": "antiferromagnetic"}, "notes_on_the_results": {"notes": ["It isn't an altermagnet, since a translation takes one spin's atoms to the other's, which makes the two spins' bands the same at every k-point. None of the orders that were searched is one."]}}